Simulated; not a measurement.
{"formula": "CsYSeS", "space_group": "P6_3mc", "property": "band gap", "method": {"name": "HSE06, without phonons or spin–orbit coupling, but for the values that name the coupling", "program": "dft", "known_error": "In our tests on 150 semiconductors to which it gave 1 to 4 eV, HSE06 missed the measured gap by 0.3 eV on average, and was up to about 1 eV too narrow in ionic ones."}, "notes": ["The change that spin–orbit coupling makes to the gap is from HSE06 made self-consistent with it.", "In our tests on 16 gaps under 4 eV, HSE06 with the coupling was 0.2 eV narrower than measured on average, and it can be 1 eV narrower in an ionic crystal."], "structure": {"cell": {"a": 4.134, "c": 16.313}, "sites": [["Cs", "2b", "1/3", "2/3", 0], ["Y", "2a", 0, 0, 0.2428], ["Se", "2b", "1/3", "2/3", 0.3408], ["S", "2b", "1/3", "2/3", 0.6553]], "relaxed_in": "r²SCAN+rVV10", "starting_structure": "a calculated one from the Open Quantum Materials Database"}, "values": {"band_gap_eV": 2.81, "gap_type": "indirect", "valence_top_at": "Γ", "conduction_bottom_at": "M", "least_direct_gap_eV": 3.54, "least_direct_gap_at": "M", "band_gap_with_spin_orbit_eV": 2.69, "least_direct_gap_with_spin_orbit_eV": 3.47}, "ground_state": {"method": "r²SCAN+rVV10", "program": "dft", "energy_above_hull_meV_per_atom": 4, "band_gap_eV": 2.28, "magnetic_order": "none"}, "run_times": {"this_property": ["HSE06 single point (8 atoms, 72 k-points): 10 s on 16 vCPUs (Intel Xeon).", "r²SCAN+SOC single point with band energies (8 atoms, 50 k-points, with a search for the band edges over many further k-points): 9 s on 16 vCPUs (Intel Xeon).", "HSE06 single point with band energies (8 atoms, 54 k-points, bands at 2 k-points): 27 s on 16 vCPUs (Intel Xeon).", "HSE06+SOC single point with band energies (8 atoms, 54 k-points, bands at 1 k-point): 3.0 min on 16 vCPUs (Intel Xeon).", "r²SCAN single point, 2 runs (8 atoms): 11 s (72 k-points) and 11 s (243 k-points) on 4 vCPUs (Intel Xeon).", "r²SCAN single point with band energies, 2 runs (8 atoms, 72 k-points): 12 s (bands at 8 k-points) and 33 s (bands at 47 k-points) on 4 vCPUs (Intel Xeon).", "Together these used 64 vCPU-minutes."]}}